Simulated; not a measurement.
{"formula": "TiPdPtGa", "space_group": "F-43m", "property": "optical response and colour of a metal", "method": {"name": "r²SCAN", "program": "dft", "known_error": "In our tests on 21 metals, its reflectance near 633 nm missed the measured one by 4 percentage points in the median, but by 19 to 28 in copper, TiN and AuAl₂, and in an earlier test by 38 in VN."}, "notes": ["The spectrum is that of independent particles, without local fields or spin–orbit coupling. The free electrons' damping isn't calculated, but taken as 0.1 eV. The transitions between bands are smeared by 0.1 eV, and their lifetimes, which would smooth peaks and dips, are left out.", "A reflectance is a flat surface's at normal incidence, and the colour is that of its mirror reflection in daylight. They and ε are means over polarisations. The film is free-standing and has that mean ε, and the sunlight is AM1.5G. The sphere is far smaller than the wavelength, and a value for a range is a mean over photon energy. The dip is the lowest clear local minimum from 390 to 750 nm, and its place is only rough.", "The lowest plasmon is taken as the first energy at which ε₁ rises through zero with an ε₂ under 2, or under 5 if that zero is sharp. The strongest peak of energy loss can lie far higher. Over 8 eV ε₁ often grazes zero, so the plasmon can be many eV wide, and another zero could have counted. Its energy hasn't been tested against measurement."], "values": {"unscreened_plasma_energy_of_free_electrons_eV": 3.99, "lowest_plasmon_eV": 13.52, "interband_onset_eV": null, "reflectance_percent": {"450 nm": 36, "550 nm": 48, "633 nm": 47, "650 nm": 45}, "permittivity_at_633_nm": {"ε1": 4.9, "ε2": 17}, "dip_in_reflectance": {"wavelength_nm": 440, "reflectance_percent": 36}, "interband_ε2": {"0.5 eV": 39, "0.75 eV": 54, "1 eV": 33, "1.25 eV": 21, "1.5 eV": 20, "2 eV": 18, "3 eV": 11, "5 eV": 10}, "colour_CIELAB": {"L*": 74, "a*": 0, "b*": 11, "C*": 11}, "sunlight_absorbed_by_an_opaque_piece_percent": 47, "daylight_through_a_10_nm_film_percent": 30, "absorption_of_a_small_sphere_in_water_um2_per_um3": {"400 to 700 nm": 15, "700 to 1350 nm": 6.4}, "mean_interband_ε2_from_800_to_2500_nm": 35}, "structure": {"cell": {"a": 6.222}, "sites": [["Ti", "4a", 0, 0, 0], ["Pd", "4c", 0.25, 0.25, 0.25], ["Pt", "4d", 0.75, 0.75, 0.75], ["Ga", "4b", 0.5, 0.5, 0.5]], "relaxed_in": "r²SCAN", "starting_structure": "a calculated one from the Alexandria database"}, "ground_state": {"method": "r²SCAN", "program": "dft", "energy_above_hull_meV_per_atom": 53, "magnetic_order": "none"}, "notes_on_the_results": {"notes": ["The mean ε₁ first rises through zero at 0.63 eV, but with an ε₂ of 49 that is too damped to count as a plasmon. The lowest zero that is sharp, or has little loss, is the plasmon at 13.52 eV.", "Up to 8 eV, the mean ε₂ of the transitions between bands has local peaks of 58 at 0.8 eV and 19 at 4.2 eV. It is already over 1 at 0.3 eV, the lowest energy that is looked at, so no onset is given. A clear window, in which it stays under 1 just above the plasmon, is looked for only where the plasmon lies under 5 eV.", "Between 0.5 and 5 eV, a small sphere of it in water absorbs with its most prominent peak at 2.40 eV, where its cross-section for each volume is 19 μm² per μm³ and ε is 1.6 + 12i. By 5 eV that cross-section has risen further, to 52. The sphere's plasmon needs ε₁ near −3.5 and a small ε₂."]}, "run_times": {"this_property": ["r²SCAN single point with independent-particle optics (4 atoms, 1,024 k-points, 67 bands, k·p interpolation between the k-points): 49 s on 4 vCPUs (Intel Xeon)."]}}